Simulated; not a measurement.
{"formula": "Ag2O3", "space_group": "Fdd2", "property": "point defect", "of": {"defect": "interstitial Cu"}, "method": {"name": "r²SCAN supercell at one k-point, searched from several starting structures in PBEsol, relaxed in VASP, given its energies by single points in our DFT code, corrected for its size, and set against HSE06's band edges", "program": "VASP 6.6.1 for the supercells' structures, with our DFT code for their energies, our DFT code for the band edges and the permittivity, and pydefect 0.10.1 for the correction", "known_error": "Twenty-nine levels of Ti to Cu, nearly all in tetrahedral semiconductors, were 0.2 eV from measured ones on average, but both in gaps of over 3.5 eV were 0.8 too high; formation energies were 0.5 eV off for Schottky and Frenkel pairs, nearly all in halides, and a like calculation of neutral oxygen vacancies was 0.8 eV off. All those tests but the oxygen vacancies' had VASP's energies for the supercells, and not our DFT code's. The cells weren't relaxed again in our DFT code, which would usually change the energies only slightly."}, "notes": ["Charges from +3 to −1 were calculated, in a supercell of 80 atoms whose images lie 10.5 Å apart. There, at one mean-value k-point, away from Γ, VASP relaxed 19 defect structures with PBEsol, and then, with r²SCAN, the best at each charge that the defect held. A relaxation stops, often at its first step in the second functional, once it is predicted to gain under 4 meV more in the first or 8 meV in the second, and that gain is counted. One that runs out of steps may have up to 50 meV left. The size correction (after Kumagai and Oba) uses a static permittivity of 9.2 to 15.6 by axis.", "Where Cu has a partly filled d or f shell, its levels are less sure, since r²SCAN misplaces such a shell.", "The remaining notes are on the crystal's structure and ground state.", "In our tests on oxides and fluorides of Cu or Ag that is beyond divalent, the gap in r²SCAN was typically 45 to 65% narrower than HSE06's, which may itself be too wide."], "caution": "Some of these results are doubtful; see the notes after them.", "values": {"host_band_gap_eV": 1.75, "stable_charges": [2, 1, 0], "transition_levels": [{"charges": "+2/+1", "above_valence_band_eV": 1.25, "below_conduction_band_eV": 0.5}, {"charges": "+1/0", "above_valence_band_eV": 1.47, "below_conduction_band_eV": 0.29, "kind": "probably a shallow donor"}], "formation_energy_with_fermi_level_at_valence_band_top_eV": {"+3": -0.84, "+2": -1.33, "+1": -0.08, "0": 1.39}, "formation_energy_with_fermi_level_in_mid_gap_eV": 0.42, "growth_for_these_energies": {"chemical_potentials_from_elements_at_0_K_eV": {"Cu": -1.73}, "in_equilibrium_with": ["the phases into which the crystal would decompose, in its place", "solid AgO from the Materials Project", "solid AgCuO₂"]}, "unpaired_electrons": {"+2": 1, "+1": 2, "0": 1}}, "structure": {"cell": {"a": 10.495, "b": 12.902, "c": 3.695}, "sites": [["Ag", "16b", 0.1175, 0.2035, 0], ["O", "8a", 0, 0, 0.0864], ["O", "16b", 0.0173, 0.3323, 0.1199]], "relaxed_in": "r²SCAN", "starting_structure": "a measured one from the Crystallography Open Database"}, "ground_state": {"method": "r²SCAN", "program": "our DFT code", "energy_above_hull_meV_per_atom": 86, "magnetic_order": "none"}, "notes_on_the_results": {"notes": ["Aligned by the mean electrostatic potential, HSE06's valence-band top lies 0.86 eV below r²SCAN's, and its conduction-band bottom 0.21 eV above r²SCAN's, whose gap is 0.68 eV with the supercell's settings. Unless it is said below, a deep level stays put while those edges move, so its depth changes by that edge's shift.", "The formation energies and levels are from single points in our DFT code with r²SCAN, at the same k-point, on the structures that VASP relaxed: the perfect cell's and the defect's at charges of +3, +2, +1, 0 and −1. The elements' energies are our DFT code's too, as the chemical potentials are. The structures, the spins, the orbitals that decide which states count and the relaxation that follows a capture are VASP's. So are r²SCAN's own gap and band edges above.", "At a charge of +1 and 0 the electron has a wide orbital made of the band's own states, so that electron's energy is counted from the conduction-band bottom, and moves with it from r²SCAN to HSE06.", "At a charge of +1, with two unpaired electrons and 38% of the atoms' spin on one Cu, one Ag and one O, it has 4 O at 1.87 to 1.91 Å, and one Ag atom has moved 1.4 Å away from it. At a charge of 0, with one unpaired electron, it has 4 O at 1.87 to 1.91 Å, and one Ag atom has moved 1.4 Å away from it. At a charge of +2, with one unpaired electron and 45% of the atoms' spin on one Ag and one O, it has 4 O at 1.84 to 1.90 Å, and one Ag atom has moved 1.5 Å away from it.", "At a charge of +3 it or the atoms near it can rearrange, but the best such structure that was found misses being stable by 0.49 eV where it comes nearest: it has 3 O at 1.79 to 1.83 Å, and one Ag atom has moved 1.2 Å away from it.", "By these energies the crystal can't form from O₂ at 1000 K and 1 bar (−1.10 eV for O), so, of the growths that its competing phases allow, the one that needs the least of that gas is taken, whether or not it is the best. These energies put the crystal 80 meV per atom above its competing phases of other formulas, so it is taken as level with them, which narrows the chemical potentials' range or fixes them. From its element at 0 K, whatever else that would form, it costs 1.73 eV less.", "The following capture's numbers are only for information, and aren't settled, since a carrier has a wide orbital, which so small a cell confines. At a charge of +1 the defect can capture a hole from the valence-band top, which frees 1.25 eV. The atoms then move, by 0.7 amu^½ Å in mass-weighted distance, and give 0.06 eV to phonons, so the emission peaks at 1.19 eV. Of that relaxation, 0.02 eV is the correction for the cell's size, mostly for the ions' polarisation beyond it. The motion and its forces are only those within the cell. They relax too little within the cell for the phonons' energy to be told from noise, but by a classical estimate the band is 0.13 eV wide at half its height at 300 K. As it came, that energy is 51 meV, for a Huang–Rhys factor of 1.2, which is only for information. The two states' parabolas cross 5.8 eV up, which is the classical barrier to capture without light. Any error in HSE06's gap passes into these energies.", "With the Fermi level at the valence-band top, the formation energy is 3.32 eV at a charge of −1. By these runs that charge is never stable, and in a larger cell the defect may not keep it.", "With the Fermi level less than 0.67 eV above the valence-band top its energy is below zero, so it would form until it had pushed the Fermi level back. No growth is in equilibrium with so unstable a crystal. Its own atoms' chemical potentials are on average 0.08 eV higher than those that are used, and one element's may be many times that, which would shift the formation energies, but not the levels.", "The level (+1/0) is probably shallow, since nearly all of its depth is the correction for the cell's size. The charge +1 is stable by only 0.11 eV, which is within this method's error, so it may not be stable at all. Each charge's spin was chosen at a k-point that splits degenerate levels, and in PBEsol unless another came close there, so a higher one may be the true one. Only its likeliest places were calculated, so a lower one may have been missed. Only the nearest neighbours are listed, so longer bonds may be left out."]}, "run_times": {"this_property": ["Our DFT code, r²SCAN single point (10 atoms, 81 k-points): 11 s on 4 vCPUs (AMD EPYC).", "Our DFT code, HSE06 single point with band energies (10 atoms, 192 k-points, bands at 5 k-points): 1.9 min on 16 vCPUs (AMD EPYC).", "Our DFT code, r²SCAN single point with band energies (10 atoms, 192 k-points, bands at 4 k-points): 13 s on 4 vCPUs (AMD EPYC).", "Our DFT code, r²SCAN DFPT Γ-point phonons, permittivity and Born charges with their ground state (10 atoms, 192 k-points, further k-points of its own for the field's response): 2.8 min on 4 vCPUs (Intel Xeon Platinum 8488C).", "pydefect, finite-size charge corrections, 24 runs: 2 to 3 s each on 4 vCPUs, summing to 52 s.", "Our DFT code, r²SCAN single point, 6 runs (1 k-point): from 39 s (80 atoms) to 2.8 min (81 atoms, spin-polarised) on 4 vCPUs (Intel Xeon), summing to 9.8 min.", "Its runs, timed or not, include those on the perfect crystal, and any on an element, but not those behind its hull of competing phases."]}}